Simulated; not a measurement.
{"formula": "Sr2Ta2O7", "space_group": "Cmcm", "property": "point defect", "of": {"defect": "O vacancy", "site": ["O", "8f", 0, 0.2063, 0.0119]}, "method": {"name": "HSE06 supercell at one k-point, with the atoms held where r²SCAN left them after a search in PBEsol, and corrected for its size", "program": "VASP 6.6.1, with our DFT code for the band gap and the permittivities, and pydefect 0.10.1 for the correction", "known_error": "Seven anion vacancies' levels were 0.5 eV from measured ones on average."}, "notes": ["In such a compound of Ta, HSE06's gap may be too wide as well as too narrow, and the levels' depths err with it.", "The remaining notes are on the crystal's structure and ground state.", "In a wide-gap oxide of Ti, V, Nb, Ta, Mo or W, the gap in r²SCAN is typically 0 to 15% below the measured edge of absorption, by our tests."], "caution": "Some of these results are doubtful; see the notes after them.", "structure": {"cell": {"a": 3.958, "b": 27.316, "c": 5.702}, "sites": [["Sr", "4c", 0, 0.2865, 0.25], ["Sr", "4c", 0, 0.5533, 0.25], ["Ta", "4c", 0, 0.1597, 0.25], ["Ta", "4c", 0, 0.945, 0.25], ["O", "4a", 0, 0, 0], ["O", "4c", 0, 0.453, 0.25], ["O", "4c", 0, 0.6493, 0.25], ["O", "8f", 0, 0.0992, 0.0079], ["O", "8f", 0, 0.2063, 0.0119]], "relaxed_in": "r²SCAN", "starting_structure": "a calculated one from the Materials Project"}, "values": {"host_band_gap_eV": 4.43, "stable_charges": [2, 1, 0], "further_charges_may_be_stable": true, "transition_levels": [{"charges": "+2/+1", "above_valence_band_eV": 4.08, "below_conduction_band_eV": 0.35}, {"charges": "+1/0", "above_valence_band_eV": null, "below_conduction_band_eV": null}]}, "ground_state": {"method": "r²SCAN", "program": "our DFT code", "energy_above_hull_meV_per_atom": 0, "magnetic_order": "none"}, "notes_on_the_results": {"notes": ["The perfect crystal gains by a distortion that a defect or a carrier set off in another calculation, so it is probably unstable at 0 K, and these numbers are for the undistorted form.", "Charges from +2 to 0 were calculated, in a supercell of 88 atoms whose images lie 9.8 Å apart. There, at one mean-value k-point, away from Γ, VASP relaxed seven defect structures with PBEsol, and then, with r²SCAN, the best at each charge that the defect held. A relaxation stops, often at its first step in the second functional, once it is predicted to gain under 4 meV more in the first or 8 meV in the second, and that gain is counted. One that runs out of steps may have up to 50 meV left. The size correction (after Kumagai and Oba) uses a static permittivity taken as 19 to 151 by axis. In our DFT code's perturbation theory with r²SCAN a polar vibration is too near zero in frequency to fix the permittivity, and that vibration is taken as real and very soft. Of three sites it is on the one that is lowest at a charge of +2, by 0.58 and 0.64 eV in PBEsol. Its other charges were started only there, and on another site its levels may differ. Of the five sites that O has, only three were calculated.", "VASP then ran HSE06 on four of the defect's structures and on the perfect cell, with the atoms held. Those are the states that were stable in r²SCAN or might become so, and the hybrid hasn't tested any other charge. The valence-band top is the perfect cell's highest level, moved by r²SCAN's step from its k-point to the true top, and the gap of 4.4 eV is HSE06's by our DFT code. These values leave out spin–orbit coupling, which narrows the ground state's gap by 0.05 eV.", "A carrier that is widely spread in r²SCAN isn't shown to be localised in the hybrid. In so small a cell its exchange with itself and the size correction then make its level too deep, so that isn't settled.", "As the Fermi level rises through the gap, the defect's charge goes from +2 to +1, then 0. (+2/+1) lies 4.08 eV above the valence-band top and 0.35 eV below the conduction-band bottom. (+1/0) isn't settled, and came out 4.37 eV above the valence-band top and 0.07 eV below the conduction-band bottom. No negative state was found to be stable in the gap.", "Counting from the valence-band top, the study from r²SCAN's energies, in the same gap, has (+2/+1) at 3.82 eV; (+1/0) not settled. That study's energy at a charge of +1 isn't plain r²SCAN's, whose self-interaction tends to spread a carrier. The trapped electron's energy is taken from its orbital, as calculated in the same structure without that carrier.", "At a charge of +2, its nearest Ta (at first 1.86 Å away) moves about 0.3 Å outwards. At a charge of +1, with one unpaired electron and 66% of the atoms' spin on one Ta, its nearest Ta (at first 1.86 Å away) moves about 0.15 Å outwards. At a charge of 0, its nearest Ta (at first 1.86 Å away) moves about 0.1 Å outwards.", "With self-interaction taken out, the study in r²SCAN traps an electron 0.61 eV from the conduction-band bottom, at a charge of +1. Methods can differ by half an eV or more on such a carrier, even on one structure.", "No run was made at a negative charge, since the search stops where PBEsol shows no level of the defect's own for more electrons, so such a state isn't ruled out."]}, "run_times": {"this_property": ["Our DFT code, r²SCAN single point (22 atoms, 40 k-points): 14 s on 4 vCPUs (Intel Xeon 6975P-C).", "Our DFT code, HSE06 single point with band energies (22 atoms, 36 k-points, bands at 4 k-points): 1.8 min on 16 vCPUs (Intel Xeon).", "Our DFT code, r²SCAN single point with band energies (22 atoms, 100 k-points, bands at 4 k-points): 21 s on 4 vCPUs (Intel Xeon 6975P-C).", "Our DFT code, r²SCAN DFPT Γ-point phonons, permittivity and Born charges with their ground state (22 atoms, 40 k-points, further k-points of its own for the field's response): 70 s on 16 vCPUs (AMD EPYC).", "Our DFT code, r²SCAN DFPT Γ-point phonons with their ground state (22 atoms, 189 k-points): 1.9 min on 16 vCPUs (AMD EPYC).", "pydefect, finite-size charge corrections, 14 runs: 2 to 5 s each on 4 vCPUs, summing to 40 s.", "Its runs, timed or not, include those on the perfect crystal, and the semilocal search for the defect's structures."]}}